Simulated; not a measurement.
{"formula": "Fe5Co3", "space_group": "Pmmm", "property": "magnetic ground state among collinear orders", "method": {"name": "r²SCAN", "program": "dft", "known_error": "On metals of V to Ni other than oxides and halides in our tests, it told rightly whether a magnet has a net moment or is an antiferromagnet in 82 of 96, made strong magnets' net moments 14% too large on average, and gave moments to 13 of 22 that have no magnetic order. Its competing phases and elements may have used any of our builds. Put on one zero, their energies agreed within 0.13 meV per atom in nine of ten, but about one magnetic run in fifty ended in another state."}, "notes": ["The moments are spins alone, and a site's is that within a sphere whose radius is about 0.4 of its atom's shortest bond.", "A label such as Fe1 counts that element's sites, in the structure's order.", "Moments that are too large can reverse the polarisation's sign, as they do in iron.", "In our tests r²SCAN made most magnetic metals' net moments too large, a few by over half. A weak moment can be several times too large, and even a large one may not be real."], "caution": "Some of these results are doubtful; see the notes after them.", "values": {"magnetic_order": "ferromagnetic", "kind_of_order_is_decided_in_this_method": true, "net_moment_μB_per_formula_unit": 19.17, "magnetisation_T": 2.45, "site_moments_μB": {"Fe1": 2.9, "Fe2": 3.04, "Fe3": 2.65, "Fe4": 2.97, "Co1": 1.91, "Co2": 1.91}, "spin_polarisation_at_fermi_level_percent": -6, "list_of_orders": [{"order": "parallel spins", "energy_meV_per_magnetic_atom": 0}, {"order": "spins opposed in none of the Co2–Fe2 pairs at 2.45 Å, none of the Co1–Fe4 pairs at 2.45 Å, all of the Fe1–Fe3 pairs at 2.46 Å and all of the Fe3–Fe4 pairs at 2.47 Å", "energy_meV_per_magnetic_atom": 207}, {"order": "spins opposed in none of the Co2–Fe2 pairs at 2.45 Å, none of the Co1–Fe4 pairs at 2.45 Å, all of the Fe1–Fe3 pairs at 2.46 Å and none of the Fe3–Fe4 pairs at 2.47 Å", "energy_meV_per_magnetic_atom": 217}, {"order": "spins opposed in all of the Co2–Fe2 pairs at 2.45 Å, none of the Co1–Fe4 pairs at 2.45 Å, none of the Fe1–Fe3 pairs at 2.46 Å and none of the Fe3–Fe4 pairs at 2.47 Å", "energy_meV_per_magnetic_atom": 245}]}, "structure": {"cell": {"a": 2.83, "b": 4.016, "c": 8.039}, "sites": [["Fe", "1a", 0, 0, 0], ["Fe", "1c", 0, 0, 0.5], ["Fe", "1f", 0.5, 0.5, 0], ["Fe", "2r", 0, 0.5, 0.2511], ["Co", "1h", 0.5, 0.5, 0.5], ["Co", "2s", 0.5, 0, 0.2514]], "relaxed_in": "r²SCAN", "starting_structure": "a calculated one from the Alexandria database"}, "ground_state": {"method": "r²SCAN", "program": "dft", "energy_above_hull_meV_per_atom": 0}, "notes_on_the_results": {"notes": ["By their coarse meshes of k-points, the list's energies can be several meV off.", "The polarisation is averaged over about 0.1 eV, and is negative since it favours the minority spin.", "This is the lowest state found from 45 collinear starts. The list's distances and energies, per Fe or Co atom, are from rougher runs with fewer k-points, on the structure relaxed from parallel spins. With the two compared states relaxed and with the full k-points, the best other state lies 204 meV per Fe or Co atom higher. The list leaves out further states, from +239 up."]}}